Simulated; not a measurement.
{"step": "CCHCHCHCCC* → CCCHCHCCC* + H*", "face": "Mo(110)", "about": "Part of a network of reactions for the thermal atomic layer deposition of Mo on itself. The slab was cut from the crystal at rev-vdW-DF2's lattice (a = 3.149 Å), and is 6.7 Å thick, with its lowest 50% of atoms held. In rev-vdW-DF2's tests of this slab with Cl, CO and an adatom, a finer k-mesh than the energies' moved an energy of adsorption by up to 0.03 eV (1.5%), a wider cell (where the site was the same) by 0.02 eV (0.8%), and more held layers by 0.02 eV (0.9%), where the percentages are of those energies' mean size. ", "method": "Plane-wave PAW DFT in our DFT code. rev-vdW-DF2 made the structures and vibrations, from starts that learned potentials proposed, and r²SCAN+rVV10, optB88-vdW and RPBE are single points on those structures. optB88-vdW is close kin to rev-vdW-DF2, so their agreement shows little, and RPBE has no dispersion, so it binds large fragments too weakly. A star marks what is adsorbed. Each fragment is alone in its cell on a clean face, where a film that grows is crowded and rough. Energies are electronic, with no zero-point energy unless they say so. The slab is Mo64, with its lowest 32 atoms held, in a cell of 1.12 nm² by 22.5 Å, with a dipole correction. Its k-mesh is 2×2 shifted for structures and 3×3 for energies, which are extrapolated from a Gaussian smearing of 0.2 eV. Each energy had a search for lower electronic states. rev-vdW-DF2's also tested for a magnet, and the other methods have spin only where it found one. Wavenumbers are with the slab held still, so by the reduced mass the stretch of a bond to one of its atoms is too low, by up to about half where that atom is much the lighter. Reactants and products are each at their lowest found, and apart, from runs that aren't among those timed here. Atoms count as bonded within 1.22 times the sum of their covalent radii plus 0.1 Å, and hollows of different stacking aren't told apart.", "search": "The learned potential PET-MAD began 18 scans and 40 guesses with the bonds half made, and refined the lowest, which it also tried at 24 other places. Another learned potential climbed from 32 copies of the lowest tops. A second search began from a low pose of CCHCHCHCCC* that DFT had relaxed, and DFT also tried pulling that apart. DFT tried 2 of the lowest paths, and a lower one may exist. Moves between sites and conformers are taken to be faster than the step. One calculator jumped between all these structures, which is the likely cause of any warning on its trajectory's energy.", "known_errors": ["Against 15 barriers of small molecules on Ru, Rh, Ir and NiAl, derived from measurements (three are those of functionals that match molecular beams, one of them RPBE), the mean absolute error was 0.41 eV (46% of the mean size) in rev-vdW-DF2, 0.50 (55%) in r²SCAN+rVV10, 0.35 (39%) in optB88-vdW and 0.16 (18%) in RPBE. On average rev-vdW-DF2 put the 7 from the gas 0.56 eV (77%) too low, the 5 splittings on the surface 0.29 eV (31%) too low and the 3 recombinations 0.28 eV (22%) too high. In rev-vdW-DF2, 29 differences between them of over 0.2 eV (0.87 on average) were 58% off, and 86% had the right sign. So rev-vdW-DF2 missed our pass mark (0.2 eV and 25%, with differences under 50% off and 85% right in sign). RPBE met it. Trends between faces are barely tested. No measured case had a halogen, a precursor or a large ligand, or was on Mo or a silicide.", "A random 162 steps were searched again on PET-MAD alone, about three times as hard and from another seed. In rev-vdW-DF2 its top was over 0.1 eV lower (about 14% of a typical barrier) in 24, and that much higher in 11. Only 10 of the lower ones were converged saddles that lead to the products, and those were at most 0.5 eV lower.", "As a test of the program alone, VASP made r²SCAN+rVV10 single points on the same structures for 1099 steps of smaller fragments without spin. Its barriers differed from our DFT code's by a mean 0.004 eV (0.6% of their mean size), and by at most 0.03."], "outcome": "The top is a saddle that was converged on DFT's forces, with a negative curvature along its mode. DFT relaxations from its two sides gave the structures before and after it. Those could stop at 0.05 eV/Å, so either may be a shelf and no true minimum.", "top_above_the_reactants_eV": {"rev-vdW-DF2": 0.51, "r²SCAN+rVV10": 0.48, "optB88-vdW": 0.57, "RPBE": 0.61, "range": "0.13 eV, 24% of their mean size (0.09 eV without RPBE)"}, "reaction_energy_eV": {"rev-vdW-DF2": -0.52, "r²SCAN+rVV10": -0.63, "optB88-vdW": -0.48, "RPBE": -0.45, "range": "0.18 eV, 35% of their mean size (0.15 eV without RPBE)", "signs": "agree"}, "rates": {"about": "By transition-state theory, at kT/h over the highest in free energy of the top and the two sides, with no tunnelling, diffusion or count of equivalent paths. Where two fragments meet, a constant is per site, and is to be multiplied by both coverages. The adsorbate's atoms vibrate harmonically on a rigid slab, with imaginary modes and those under 50 cm⁻¹ raised to that, which understates the entropy of what is loosely bound.", "°C": [200, 300, 400], "forward": {"rev-vdW-DF2_zero_point_change_to_the_top_eV": -0.13, "rev-vdW-DF2_prefactor_over_the_top_at_300_°C_per_s": "4.7e+12", "log10_rate_constant_per_s": {"rev-vdW-DF2": [8.5, 9.3, 9.8], "r²SCAN+rVV10": [8.8, 9.5, 10.0], "optB88-vdW": [7.9, 8.8, 9.4], "RPBE": [7.4, 8.4, 9.1], "range": [1.4, 1.1, 0.9], "range_without_RPBE": [0.9, 0.7, 0.6]}}, "backward": {"rev-vdW-DF2_zero_point_change_to_the_top_eV": -0.01, "rev-vdW-DF2_prefactor_over_the_top_at_300_°C_per_s": "7.9e+12", "log10_rate_constant_per_s": {"rev-vdW-DF2": [2.0, 3.9, 5.3], "r²SCAN+rVV10": [1.1, 3.2, 4.7], "optB88-vdW": [1.8, 3.8, 5.1], "RPBE": [1.7, 3.7, 5.1], "range": [0.9, 0.7, 0.6], "range_without_RPBE": [0.9, 0.7, 0.6]}}}, "in_rev-vdW-DF2": {"apart": {"CCHCHCHCCC*": "C to 3 Mo (×4); C to 1 Mo (×3)", "CCCHCHCCC*": "C to 3 Mo (×5); C to 1 Mo (×2)", "H*": "H to 3 Mo"}, "along_the_path": {"before": {"eV_against_the_top_on_the_structures_mesh": -0.23, "parting_C8–H9_Å": 1.13, "bonded": "C to 3 Mo (×4); C to 1 Mo (×2); C to 2 Mo"}, "top": {"eV_against_the_top_on_the_structures_mesh": 0.0, "parting_C8–H9_Å": 1.51, "bonded": "C to 3 Mo (×5); C to 1 Mo (×2); H to 1 Mo"}, "after": {"eV_against_the_top_on_the_structures_mesh": -0.94, "parting_C8–H9_Å": 3.07, "bonded": "C to 3 Mo (×5); C to 1 Mo (×2); H to 3 Mo"}}, "at_the_top": {"bonds_to_the_slab_Å": {"C1–Mo(s)": [2.04, 2.19, 2.21], "C2–Mo(s)": [2.21, 2.3, 2.33], "C3–Mo(s)": [2.11, 2.34, 2.54], "C4–Mo(s)": [2.46], "C6–Mo(s)": [2.42], "C8–Mo(s)": [2.15, 2.44, 2.66], "H9–Mo(s)": [1.8], "C10–Mo(s)": [2.07, 2.14, 2.21]}, "own_bonds_Å": {"C1–C2": 1.38, "C2–C3": 1.41, "C3–C4": 1.43, "C4–C6": 1.42, "C6–C8": 1.42, "C8–C10": 1.4}, "bader_charge_e": -2.91, "bader_charges_e": {"C1": -0.71, "C2": -0.49, "C3": -0.45, "C4": -0.08, "C6": -0.07, "C8": -0.38, "C10": -0.75}, "work_function_eV": {"clean": 4.84, "with_it": 4.53}, "d_band_centre_of_the_bonded_atoms_when_clean_eV": -0.21, "largest_move_of_a_slab_atom_Å": 0.22, "wavenumbers_cm-1": "843i 183 222 285 301 316 375 390 402 436 465 497 504 544 557 663 720 786 866 888 998 1115 1193 1307 1371 1434 1460 1655 3050 3082", "structure_Å": "C1 0.00 0.00 1.37; C2 -1.20 0.65 1.56; C3 -2.58 0.36 1.66; C4 -3.35 -0.54 2.46; H5 -2.85 -1.26 3.10; C6 -4.76 -0.44 2.52; H7 -5.33 -1.15 3.13; C8 -5.46 0.52 1.76; H9 -4.42 1.61 1.65; C10 -6.77 0.85 1.38; Mo(s) -1.50 -0.91 0.03; Mo(s) 1.27 -0.91 0.07; Mo(s) 0.21 1.74 0.07; Mo(s) -2.57 1.82 0.13; Mo(s) -4.23 -0.89 0.20; Mo(s) -5.29 1.87 0.10; Mo(s) -7.01 -0.80 0.04; Mo(s) -8.03 1.84 0.08"}}, "run_times": ["a search for a fragment's poses with the learned potential PET-MAD (74 atoms): 603 s on 16 vCPUs (Intel Xeon).", "a search for a step's saddles with the learned potential PET-MAD, 2 runs (74 atoms): 379 to 653 s each on 16 vCPUs (AMD EPYC, Intel Xeon).", "rev-vdW-DF2 search for a saddle and its ends in our DFT code, with the learned potential PET-MAD choosing the steps, 3 runs (74 atoms): 1,348 to 1,498 s each on 16 vCPUs (AMD EPYC, Intel Xeon).", "rev-vdW-DF2 relaxation of a slab in our DFT code (64 atoms): 29 s on 16 vCPUs (AMD EPYC).", "rev-vdW-DF2 single point on a slab in our DFT code, with a search for lower electronic states, 3 runs (64 to 74 atoms): 19 to 420 s each on 16 vCPUs (AMD EPYC, Intel Xeon).", "r²SCAN+rVV10 single point on a slab in our DFT code, with a search for lower electronic states, 2 runs (64 to 74 atoms): 123 to 254 s each on 16 vCPUs (AMD EPYC, Intel Xeon).", "optB88-vdW single point on a slab in our DFT code, with a search for lower electronic states, 2 runs (64 to 74 atoms): 37 to 46 s each on 16 vCPUs (AMD EPYC).", "RPBE single point on a slab in our DFT code, with a search for lower electronic states, 2 runs (64 to 74 atoms): 32 to 47 s each on 16 vCPUs (AMD EPYC).", "searches for saddles and their ends with a learned potential, and not DFT (74 atoms): 13 s on one shared H100.", "rev-vdW-DF2 force constants of an adsorbate by finite differences in our DFT code, 2 runs (74 atoms): 398 to 578 s each on 16 vCPUs (AMD EPYC, Intel Xeon)."]}